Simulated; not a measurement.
{"formula": "V2Au", "space_group": "C2/m", "property": "relaxed structure and formation energy", "method": {"name": "r²SCAN", "program": "our DFT code", "known_error": "On magnetic metals in our tests, it missed measured formation enthalpies by 0.08 eV per atom and volumes by 2% on average. Its competing phases and elements may have used one too. Put on one zero, their energies agreed within 0.13 meV per atom in nine of ten, but about one magnetic run in fifty ended in another state."}, "notes": ["A learned potential took the relaxation's first steps, and DFT finished it. No distortion of lower symmetry was looked for, except any that an order of spins or orbitals brings, so the crystal may be unstable against one.", "The values with spin–orbit coupling rest on a further run, with no atom moved and the spins started along c. All the others leave it out. In our tests on six compounds, our DFT code and VASP differed by 0.01 eV per atom on average in the coupling's effect on the formation energy.", "The hull is built from a list of measured and predicted phases of these elements, in the same method. Most of those were relaxed by a learned potential and then loosely by DFT, which in a few left the potential's cell as it was.", "In our tests the cohesive energies of 22 transition metals missed by 0.4 eV per atom on average, and a compound carries its elements' errors in proportion.", "The states at the Fermi level are averaged over about 0.1 eV.", "A label such as V1 counts that element's sites, in the structure's order.", "The formation energy is relative to bcc V and fcc Au.", "Our list of phases has no other structure of this formula, so none was compared.", "r²SCAN can give a metal moments that are too large, or that the real one lacks, and can choose the wrong order."], "caution": "Some of these results are doubtful; see the notes after them.", "values": {"formation_energy_eV_per_atom": -0.06, "energy_above_hull_meV_per_atom": 71, "cohesive_energy_eV_per_atom": 4.31, "band_gap_eV": 0.0, "states_at_fermi_level_per_eV_per_atom": 0.83, "unenhanced_sommerfeld_coefficient_mJ_per_K2_per_mol_of_atoms": 1.96, "density_g_per_cm3": 11.14, "volume_Å3_per_atom": 14.84, "magnetic_order": "antiferromagnetic", "kind_of_order_is_decided_in_this_method": true, "net_moment_μB_per_formula_unit": 0.0, "formation_energy_with_spin_orbit_eV_per_atom": -0.084, "band_gap_with_spin_orbit_eV": 0.0, "states_at_fermi_level_with_spin_orbit_per_eV_per_atom": 0.85, "dimensions_of_bonding": 3, "is_polar": false, "nearest_neighbours_Å": {"V–V": 2.54, "V–Au": 2.74}, "neighbours": {"V1": "8 V (5 at 2.54 to 2.74 and 3 at 3.10 to 3.23 Å) and 5 Au (2 at 2.74, 2 at 2.83 and 1 at 2.89 Å)", "V2": "10 V at 2.54 to 3.23 Å and 3 Au (2 at 2.74 and 1 at 2.89 Å)", "Au": "8 V (4 at 2.74, 2 at 2.83 and 2 at 2.89 Å) and 5 Au (2 at 2.86, 1 at 2.89 and 2 at 3.23 Å)"}, "lowest_mixture_of_other_formulas": [{"formula": "V3Au", "space_group": "Pm-3n", "share_of_atoms": 0.8, "formation_energy_eV_per_atom": -0.121, "structure_is_from": "the Materials Project"}, {"formula": "VAu2", "space_group": "Immm", "share_of_atoms": 0.2, "formation_energy_eV_per_atom": -0.168, "structure_is_from": "the Materials Project"}], "energy_above_that_mixture_meV_per_atom": 71}, "structure": {"cell": {"a": 9.336, "b": 3.226, "c": 6.228, "beta": 108.3}, "sites": [["V", "4i", 0.0116, 0, 0.225], ["V", "4i", 0.3384, 0, 0.9353], ["Au", "4i", 0.3378, 0, 0.3985]], "relaxed_in": "r²SCAN", "before_relaxation": {"source": "a calculated one from the Alexandria database", "space_group": "C2/m", "cell": {"a": 9.458, "b": 3.18, "c": 6.281, "beta": 107.85}, "sites": [["V", "4i", 0.0134, 0, 0.2205], ["V", "4i", 0.3426, 0, 0.9363], ["Au", "4i", 0.3388, 0, 0.3968]]}}, "notes_on_the_results": {"notes": ["The relaxed crystal is itself among the listed phases, one from Alexandria.", "In its magnetic order, a distortion strains the crystal by up to 0.4%, which is averaged out in the structure that is given."]}, "run_times": {"relaxation_and_ground_state": ["The learned potential PET-OMat, first guess at the structure, which DFT may not use (6 atoms): 8 s on 4 vCPUs (AMD EPYC).", "Our DFT code, r²SCAN single point, 14 runs (6 atoms): from 9 s (120 k-points, spin-polarised) to 31 s (540 k-points, spin-polarised, light settings) on 4 vCPUs (AMD EPYC), summing to 4.6 min.", "Our DFT code, r²SCAN single point, 22 runs (12 atoms): from 11 s (288 k-points, light settings) to 55 s (288 k-points, spin-polarised, light settings) on 16 vCPUs, summing to 8.3 min.", "Our DFT code, r²SCAN relaxation, 4 runs: from 10 s (6 atoms, 480 k-points, 6 steps) to 47 s (12 atoms, 252 k-points, spin-polarised, 7 steps) on 16 vCPUs (AMD EPYC), summing to 1.8 min.", "Our DFT code, r²SCAN single point, 3 runs (6 atoms, 540 k-points, spin-polarised, light settings): 2.4 to 3.9 min each on 4 vCPUs (AMD EPYC), summing to 9.7 min.", "Our DFT code, r²SCAN single point, 4 runs (12 atoms, spin-polarised, light settings): from 34 s (270 k-points) to 1.8 min (288 k-points) on 16 vCPUs (AMD EPYC), summing to 4.1 min.", "Our DFT code, r²SCAN single point with band energies (12 atoms, 576 k-points, bands at 684 k-points, spin-polarised): 77 s on 16 vCPUs (AMD EPYC).", "Our DFT code, r²SCAN single point with density of states (12 atoms, 120 k-points, 960-point k-mesh for the density of states, spin-polarised): 24 s on 16 vCPUs (AMD EPYC).", "Our DFT code, r²SCAN+SOC single point with density of states (12 atoms, 120 k-points, 960-point k-mesh for the density of states): 13 min on 16 vCPUs (AMD EPYC).", "Together these used 8.8 vCPU-hours."]}}